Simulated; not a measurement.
{"material": "amorphous SiO₂/largely crystalline HfO₂ with an oxide layer of 75% Gd and 25% B", "family": "dipole layers between amorphous silica and largely crystalline hafnia", "design": {"dopant": "B", "codopant": "Gd", "share": 75}, "added_cations_1e14_per_cm2": {"B": 1.81, "Gd": 5.44}, "method": "Learned potentials made this structure. NEP89 quenched the two films, and PET-MAD relaxed them, and then, with every mass set to 25 u, melted the middle of the stack at 5000 K, held it at 3200 K for 4.5 ps, cooled it to 1400 K in 9 ps and then to 100 K, and relaxed it. r²SCAN in VASP at 420 eV (PAW, Γ point, dipole correction) then relaxed it for up to 12 steps, towards 0.12 eV/Å. Atoms tagged 0 stayed where the potentials put them, and those tagged 2 moved as one body. A threshold shift is the vacuum step of a blank, which is the same stack with a layer of HfO₂, less this stack's. The learned potential is poor for open 4f shells, so it melted Y in place of Gd, and only the DFT relaxation tells the two apart. There Gd is trivalent, with its 4f electrons held in the core, so their levels are left out of the gap. Our DFT code has no PAW file of Eu, Gd or Yb with 4f in the core, so VASP calculated these cells. The undoped ones are our DFT code's.", "check_against_measurements": "This method missed its check: for six elements, differences between mean shifts were 0.32 V off, where 0.25 was allowed and predicting no change gives 0.44. That supports a large change's direction, and not its size. The other quantities are unchecked. No measured shift was compared for B. Measured with Gd alone, in other stacks: about −0.35 V from a cap of unknown dose, though +0.11 V without the gate's silicon overlayer (Caraveo-Frescas et al., Applied Physics Letters, 2012).", "limits": "There is no silicon channel, gate metal or fixed charge, and the layer was put at the interface by hand. The potentials have no explicit long-range electrostatics. PET-MAD's energies favour large dipoles more than r²SCAN's do, so it probably exaggerates differences between layers. The slab's free faces can set its gap. The melt's height is fixed by an assumed volume for each oxide, which the added thickness mostly repeats.", "note": "This is one small glass. Its step scatters from glass to glass by 0.6 to 1.2 V, depending on the layer, so only the mean of many is a prediction. A state's shares are of its weight inside VASP's PAW spheres, and another division would give other shares.", "zero_of_the_shifts": "The blank only adds HfO₂ to HfO₂, which should shift nothing, yet its vacuum step lies 0.26 ± 0.05 V from that of the stack with no layer, for an unknown cause. So the zero of these shifts is unsure by about that much, and those from the blank were mostly more negative than the measured ones.", "threshold_shift_of_all_cells_V": {"mean": -0.361, "standard_error": 0.087, "cells": 128, "mean_from_the_stack_with_no_layer": -0.096}, "r2SCAN": {"vacuum_step_hafnia_less_silica_eV": -0.764, "slab_gap_eV": 4.169, "highest_filled_state_shares": {"O": 0.9, "Si": 0.0, "Hf": 0.02, "B": 0.0, "Gd": 0.08}, "lowest_empty_state_shares": {"O": 0.15, "Si": 0.0, "Hf": 0.84, "B": 0.0, "Gd": 0.01}, "threshold_shift_V": -1.058, "largest_force_left_eV_per_angstrom": 0.244, "dopants": {"B": {"effective_coordination_number": 2.95, "oxygen_bond_angstrom": 1.372, "share_of_its_oxygens_on_Si": 0.17, "share_of_its_oxygens_on_Hf": 0.33}, "Gd": {"effective_coordination_number": 5.45, "oxygen_bond_angstrom": 2.293, "share_of_its_oxygens_on_Si": 0.33, "share_of_its_oxygens_on_Hf": 0.54}}, "Si_O_Si_bridges": 43, "oxygens_on_one_Si": 10, "O_O_bonds": 0}, "structure_from_the_learned_potentials": {"cell_angstrom": [10.5, 10.5, 29.0], "elements": "O O Si O O O O O O Si Si Si Si O O Si O Si O O O Si Si O O Si O O Si O O O O Si O Si Si O O Si O O O O O O O O Si O O O Si O O O O Si Si Si Si O Si Si O O O O O Si O O Hf O O Hf O Hf Hf O O O Hf Hf O O Hf O Hf O Hf O O O Hf O Hf O O O O O Hf O O O O O O O O O O O O O O O O Hf O O Hf Hf O O O Hf O O Hf Hf O O O Hf O O Hf Hf O Hf Hf Hf O O O O O O O O B Gd O O Gd Gd Gd Gd O O B Gd", "tags": "11001001010010001110111011101010100111100110100101100101011000010011101021212121212121112222221211111221222211121111211111121122221122221221212211111111111111111111", "positions_angstrom": [[1.64, 10.454, 12.391], [5.625, 8.83, 12.355], [0.344, 5.976, 6.238], [9.718, 9.804, 5.426], [5.455, 1.986, 10.18], [4.152, 6.838, 7.925], [7.251, 0.693, 5.311], [9.288, 4.482, 10.968], [0.529, 8.757, 7.545], [6.805, 1.259, 10.704], [0.458, 9.596, 8.917], [3.5, 6.407, 6.498], [4.484, 8.067, 11.496], [6.832, 5.11, 6.788], [0.654, 3.058, 7.969], [5.507, 4.121, 6.656], [6.96, 10.429, 9.774], [9.279, 8.411, 11.246], [7.749, 5.573, 9.135], [6.113, 8.684, 7.93], [1.35, 5.437, 17.759], [4.391, 3.008, 9.497], [8.049, 5.49, 10.721], [4.323, 5.068, 6.041], [8.525, 6.983, 11.133], [1.629, 9.051, 11.589], [4.704, 6.498, 11.631], [5.189, 3.599, 8.164], [1.178, 2.094, 9.15], [5.562, 2.706, 5.784], [6.724, 4.92, 11.525], [8.28, 10.356, 7.514], [8.184, 2.123, 10.656], [6.818, 10.139, 8.197], [4.544, 0.043, 5.394], [2.452, 0.603, 13.637], [1.376, 4.317, 16.485], [6.592, 0.756, 12.232], [9.618, 9.134, 9.802], [5.759, 1.071, 5.948], [3.595, 9.379, 7.545], [4.496, 8.53, 9.946], [4.23, 4.166, 10.648], [9.48, 6.137, 7.167], [3.181, 10.078, 14.641], [8.721, 3.647, 7.518], [3.735, 7.748, 5.536], [1.668, 9.272, 9.974], [0.486, 8.895, 5.911], [0.398, 2.429, 10.576], [8.32, 9.277, 12.24], [1.92, 6.02, 6.715], [4.563, 8.34, 8.349], [9.519, 2.797, 12.947], [1.916, 9.595, 5.466], [2.839, 2.353, 9.29], [0.292, 7.362, 5.341], [6.876, 9.767, 12.846], [5.101, 4.956, 11.814], [8.717, 0.44, 6.042], [3.476, 9.358, 5.916], [0.119, 4.393, 5.759], [10.071, 3.192, 6.753], [9.464, 2.898, 11.34], [9.642, 1.796, 6.041], [0.574, 0.648, 8.541], [2.978, 8.303, 12.056], [1.319, 1.543, 14.472], [4.532, 4.432, 13.263], [8.234, 5.179, 7.655], [0.256, 8.244, 11.945], [5.866, 0.78, 7.544], [6.703, 5.902, 22.163], [6.694, 5.656, 19.99], [4.954, 7.015, 21.872], [6.767, 6.958, 18.466], [6.702, 4.528, 23.635], [4.84, 3.809, 19.66], [1.456, 3.238, 23.263], [6.74, 8.509, 19.819], [3.205, 4.529, 23.634], [6.798, 0.496, 19.988], [8.455, 8.488, 23.259], [3.093, 1.56, 17.939], [1.457, 9.743, 21.676], [3.433, 1.781, 13.155], [8.517, 4.31, 19.512], [6.807, 3.192, 19.562], [3.203, 5.902, 22.16], [3.204, 9.778, 23.635], [10.204, 0.655, 22.159], [10.204, 4.531, 23.636], [3.204, 2.088, 23.689], [6.704, 7.338, 23.688], [1.358, 9.655, 19.613], [1.456, 4.492, 21.679], [10.186, 7.039, 18.28], [10.13, 8.451, 19.724], [8.618, 3.019, 17.8], [9.945, 1.632, 15.949], [3.143, 7.205, 16.251], [8.452, 4.493, 21.68], [8.455, 3.238, 23.262], [6.24, 10.278, 17.535], [10.204, 2.09, 23.687], [3.203, 7.337, 23.685], [4.954, 1.766, 21.872], [10.204, 7.341, 23.687], [10.324, 5.665, 20.019], [4.805, 7.81, 18.602], [6.24, 6.271, 16.569], [8.453, 9.742, 21.675], [10.231, 0.482, 20.0], [1.269, 0.336, 17.899], [6.528, 2.28, 16.147], [3.205, 0.095, 19.941], [8.454, 7.017, 21.871], [3.117, 5.561, 20.006], [4.542, 4.781, 17.938], [6.972, 1.699, 18.071], [1.891, 7.995, 18.6], [4.962, 1.889, 18.687], [10.189, 1.719, 18.17], [6.704, 0.652, 22.162], [10.272, 3.115, 19.689], [2.952, 2.927, 19.643], [10.204, 9.781, 23.628], [1.455, 8.488, 23.259], [4.954, 9.74, 21.678], [1.456, 1.769, 21.872], [8.405, 9.607, 19.549], [1.447, 4.29, 19.618], [4.955, 4.49, 21.677], [6.705, 2.088, 23.688], [6.705, 9.779, 23.634], [4.955, 8.486, 23.261], [0.072, 7.885, 16.563], [8.454, 1.769, 21.871], [3.204, 0.652, 22.163], [3.352, 6.596, 18.037], [1.454, 7.018, 21.87], [5.126, 9.804, 19.215], [10.203, 5.903, 22.163], [4.955, 3.237, 23.261], [3.873, 2.137, 16.224], [2.719, 4.398, 15.572], [1.395, 2.988, 17.523], [7.192, 4.825, 15.018], [0.124, 4.374, 15.506], [8.666, 0.395, 17.958], [6.929, 9.897, 14.46], [8.56, 5.754, 18.138], [0.28, 0.89, 15.165], [1.993, 8.991, 16.27], [3.746, 10.173, 17.424], [8.022, 7.1, 15.168], [2.478, 3.572, 13.571], [8.796, 3.315, 15.01], [5.134, 4.118, 15.84], [5.126, 0.35, 15.692], [0.182, 10.048, 15.102], [8.352, 8.211, 17.922], [7.206, 6.118, 15.553], [8.744, 8.973, 15.822]]}, "structure_after_r2SCAN": {"cell_angstrom": [10.5, 10.5, 29.0], "elements": "O O Si O O O O O O Si Si Si Si O O Si O Si O O O Si Si O O Si O O Si O O O O Si O Si Si O O Si O O O O O O O O Si O O O Si O O O O Si Si Si Si O Si Si O O O O O Si O O Hf O O Hf O Hf Hf O O O Hf Hf O O Hf O Hf O Hf O O O Hf O Hf O O O O O Hf O O O O O O O O O O O O O O O O Hf O O Hf Hf O O O Hf O O Hf Hf O O O Hf O O Hf Hf O Hf Hf Hf O O O O O O O O B Gd O O Gd Gd Gd Gd O O B Gd", "tags": "11001001010010001110111011101010100111100110100101100101011000010011101021212121212121112222221211111221222211121111211111121122221122221221212211111111111111111111", "positions_angstrom": [[1.839, 10.518, 11.992], [5.685, 8.882, 12.253], [0.344, 5.976, 6.238], [9.718, 9.804, 5.426], [5.488, 2.027, 10.15], [4.152, 6.838, 7.925], [7.251, 0.693, 5.311], [9.38, 4.461, 10.856], [0.529, 8.757, 7.545], [6.839, 1.302, 10.633], [0.458, 9.596, 8.917], [3.5, 6.407, 6.498], [4.549, 8.088, 11.432], [6.832, 5.11, 6.788], [0.654, 3.058, 7.969], [5.507, 4.121, 6.656], [6.958, 10.43, 9.766], [9.37, 8.383, 11.215], [7.779, 5.63, 9.113], [6.113, 8.684, 7.93], [1.611, 5.63, 17.235], [4.393, 3.007, 9.475], [8.146, 5.482, 10.674], [4.323, 5.068, 6.041], [8.636, 6.95, 11.135], [1.727, 9.002, 11.466], [4.934, 6.553, 11.411], [5.189, 3.599, 8.164], [1.218, 2.083, 9.116], [5.562, 2.706, 5.784], [6.831, 4.846, 11.407], [8.28, 10.356, 7.514], [8.229, 2.128, 10.489], [6.818, 10.139, 8.197], [4.544, 0.043, 5.394], [2.698, 0.817, 13.11], [1.632, 4.494, 15.999], [6.652, 0.812, 12.169], [9.64, 9.125, 9.78], [5.759, 1.071, 5.948], [3.595, 9.379, 7.545], [4.473, 8.634, 9.918], [4.238, 4.23, 10.559], [9.48, 6.137, 7.167], [3.493, 10.326, 14.093], [8.721, 3.647, 7.518], [3.735, 7.748, 5.536], [1.702, 9.112, 9.848], [0.486, 8.895, 5.911], [0.467, 2.426, 10.532], [8.406, 9.319, 12.11], [1.92, 6.02, 6.715], [4.563, 8.34, 8.349], [9.529, 2.686, 12.792], [1.916, 9.595, 5.466], [2.868, 2.34, 9.237], [0.292, 7.362, 5.341], [6.965, 9.788, 12.683], [5.224, 4.998, 11.642], [8.717, 0.44, 6.042], [3.476, 9.358, 5.916], [0.119, 4.393, 5.759], [10.071, 3.192, 6.753], [9.508, 2.867, 11.213], [9.642, 1.796, 6.041], [0.574, 0.648, 8.541], [3.024, 8.191, 12.005], [1.578, 1.732, 13.986], [4.682, 4.538, 13.09], [8.234, 5.179, 7.655], [0.343, 8.266, 11.929], [5.866, 0.78, 7.544], [7.029, 6.067, 21.566], [7.028, 5.825, 19.411], [5.28, 7.18, 21.275], [7.082, 7.14, 17.892], [7.028, 4.694, 23.038], [5.158, 3.995, 19.094], [1.782, 3.403, 22.666], [7.061, 8.664, 19.263], [3.531, 4.694, 23.037], [7.101, 0.662, 19.443], [8.78, 8.654, 22.662], [3.382, 1.741, 17.434], [1.783, 9.909, 21.08], [3.526, 2.036, 12.506], [8.822, 4.487, 18.944], [7.129, 3.367, 19.026], [3.529, 6.067, 21.564], [3.53, 9.944, 23.038], [10.53, 0.82, 21.562], [10.53, 4.697, 23.039], [3.53, 2.253, 23.093], [7.03, 7.503, 23.091], [1.674, 9.818, 19.041], [1.782, 4.658, 21.083], [10.491, 7.202, 17.736], [10.452, 8.644, 19.137], [8.922, 3.183, 17.249], [10.251, 1.736, 15.513], [3.506, 7.365, 15.713], [8.778, 4.658, 21.084], [8.78, 3.403, 22.666], [6.532, 10.459, 17.075], [10.53, 2.255, 23.09], [3.529, 7.503, 23.089], [5.28, 1.932, 21.276], [10.53, 7.506, 23.09], [10.627, 5.843, 19.446], [5.114, 7.98, 18.064], [6.581, 6.607, 15.995], [8.778, 9.908, 21.078], [10.557, 0.651, 19.438], [1.577, 0.514, 17.362], [6.833, 2.438, 15.654], [3.514, 0.291, 19.383], [8.78, 7.183, 21.275], [3.417, 5.732, 19.43], [4.901, 5.024, 17.412], [7.264, 1.861, 17.582], [2.224, 8.174, 18.047], [5.268, 2.127, 18.102], [10.494, 1.86, 17.654], [7.03, 0.818, 21.566], [10.566, 3.3, 19.136], [3.269, 3.123, 19.086], [10.529, 9.946, 23.032], [1.781, 8.653, 22.662], [5.28, 9.905, 21.081], [1.782, 1.935, 21.276], [8.708, 9.759, 18.986], [1.744, 4.454, 19.057], [5.281, 4.656, 21.081], [7.031, 2.253, 23.092], [7.031, 9.944, 23.037], [5.28, 8.651, 22.665], [0.408, 8.003, 16.022], [8.78, 1.934, 21.275], [3.53, 0.818, 21.567], [3.665, 6.774, 17.508], [1.78, 7.183, 21.274], [5.422, 9.932, 18.686], [10.529, 6.069, 21.567], [5.281, 3.402, 22.664], [4.095, 2.33, 15.713], [2.989, 4.616, 15.143], [1.672, 3.174, 17.035], [7.392, 5.024, 14.487], [0.442, 4.468, 14.944], [8.952, 0.575, 17.451], [7.111, 9.902, 14.27], [8.874, 5.912, 17.552], [0.553, 1.044, 14.666], [2.322, 9.146, 15.721], [4.042, 10.354, 16.918], [8.386, 7.23, 14.52], [2.505, 3.786, 13.168], [8.926, 3.463, 14.771], [5.352, 4.295, 15.301], [5.398, 0.543, 15.226], [0.489, 10.204, 14.536], [8.672, 8.368, 17.376], [7.502, 6.332, 14.963], [9.071, 9.118, 15.265]]}, "run_times": ["melt and quench of 2 cells with the learned potential PET-MAD, 64 runs (164 atoms): 2,567 to 9,556 s each on 4 vCPUs (AMD EPYC, Intel Xeon).", "r²SCAN relaxation in VASP, 128 runs (164 atoms): 756 to 5,720 s each on 16 vCPUs (AMD EPYC, Intel Xeon).", "HSE06 single point in VASP, 4 runs (164 atoms): 1,456 to 2,248 s each on 16 vCPUs (AMD EPYC, Intel Xeon)."]}